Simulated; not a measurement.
{"formula": "Sr3Al3NbSi2O14", "space_group": "P321", "property": "point defect", "of": {"defect": "Si vacancy"}, "method": {"name": "r²SCAN supercell at one k-point, searched from several starting structures in PBEsol, corrected for its size, and set against HSE06's band edges", "program": "VASP 6.6.1, with our DFT code for the band edges and the permittivity, and pydefect 0.10.1 for the correction"}, "notes": ["Charges from +4 to −4 were calculated, in a supercell of 69 atoms whose images lie 9.6 Å apart. There, at one mean-value k-point, away from Γ, VASP relaxed 61 defect structures with PBEsol, and then, with r²SCAN, the best at each charge that the defect held. A relaxation stops, often at its first step in the second functional, once it is predicted to gain under 4 meV more in the first or 8 meV in the second, and that gain is counted. One that runs out of steps may have up to 50 meV left. The size correction (after Kumagai and Oba) uses a static permittivity of 10.5 to 13.0 by axis.", "Only the nearest neighbours are listed, so longer bonds may be left out.", "The remaining notes are on the crystal's structure and ground state.", "In a wide-gap oxide of Ti, V, Nb, Ta, Mo or W, the gap in r²SCAN is typically 0 to 15% below the measured edge of absorption, by our tests."], "caution": "Some of these results are doubtful; see the notes after them.", "values": {"stable_charges": null, "transition_levels": null, "formation_energy_with_fermi_level_at_valence_band_top_eV": null, "formation_energy_with_fermi_level_in_mid_gap_eV": null}, "structure": {"cell": {"a": 8.229, "c": 5.009}, "sites": [["Sr", "3e", 0.426, 0, 0], ["Al", "3f", 0.7421, 0, 0.5], ["Nb", "1a", 0, 0, 0], ["Si", "2d", "1/3", "2/3", 0.4708], ["O", "2d", "1/3", "2/3", 0.7897], ["O", "6g", 0.1026, 0.2231, 0.7632], ["O", "6g", 0.1649, 0.6938, 0.3412]], "relaxed_in": "r²SCAN", "starting_structure": "a calculated one from the Materials Cloud three-dimensional crystals database, as copied in the data set Massive Atomic Diversity"}, "ground_state": {"method": "r²SCAN", "program": "our DFT code", "energy_above_hull_meV_per_atom": 0, "magnetic_order": "none"}, "notes_on_the_results": {"notes": ["The band edges are HSE06's, by our DFT code, 5.6 eV apart. Aligned by the mean electrostatic potential, HSE06's valence-band top lies 0.79 eV below r²SCAN's, and its conduction-band bottom 0.40 eV above r²SCAN's, whose gap is 4.46 eV with the supercell's settings. Unless it is said below, a deep level stays put while those edges move, so its depth changes by that edge's shift.", "The defect's levels aren't settled, since at a charge of −4 the whole cell rearranged. Started from the same rearrangement, the perfect supercell gains nothing that matters in PBEsol, so the rearrangement is the defect's own, and reaches too far for this cell.", "The study goes on without counting those runs of the defect, so none of the numbers below is settled. That leaves no calculated state at a charge of −4, though one there may be stable. It may lie far lower, so any formation energy below may be far too high, and any charge beyond those that were calculated is a guess. As the Fermi level rises through the gap, the defect's charge goes from +4 to +3, then +2, then +1, then 0, then −1, then −2, then −3. (+4/+3) lies 0.04 eV above the valence-band top and 5.61 eV below the conduction-band bottom. (+3/+2) lies 1.31 eV above the valence-band top and 4.34 eV below the conduction-band bottom. (+2/+1) lies 2.08 eV above the valence-band top and 3.57 eV below the conduction-band bottom. (+1/0) lies 2.22 eV above the valence-band top and 3.42 eV below the conduction-band bottom. (0/−1) lies 2.45 eV above the valence-band top and 3.20 eV below the conduction-band bottom. (−1/−2) lies 2.99 eV above the valence-band top and 2.66 eV below the conduction-band bottom. (−2/−3) lies 3.89 eV above the valence-band top and 1.76 eV below the conduction-band bottom.", "At a charge of −3, with one unpaired electron and 91% of the atoms' spin on one O, its 4 nearest O (at first 1.60 to 1.64 Å away) move about 0.5 Å outwards. At a charge of −2, one O atom nearby moves 1.5 Å away from the site, and then has 1 Al at 1.76 Å, 1 Nb at 2.17 Å and 1 Sr at 2.55 Å, while 2 other O atoms move 0.9 to 1.1 Å, and two O have formed a bond of 1.50 Å. At a charge of −1, with one unpaired electron and 83% of the atoms' spin on two O, one O atom nearby moves 1.4 Å away from the site, and then has 1 Al at 1.77 Å, 1 Nb at 2.17 Å and 2 Sr at 2.57 to 2.64 Å, while 2 other O atoms move 0.8 to 1.2 Å, and two O have formed a bond of 1.38 Å. At a charge of 0, one O atom nearby moves 1.4 Å away from the site, and then has 1 Al at 1.77 Å, 1 Nb at 2.27 Å and 2 Sr at 2.52 to 2.62 Å, while 2 other O atoms move 0.8 to 1.4 Å, and 3 atoms have between them formed 2 O–O bonds of 1.45 to 1.50 Å. At a charge of +1, with one unpaired electron and 94% of the atoms' spin on three O, one O atom nearby moves 1.8 Å, into the empty site, and then has 2 O at 1.35 to 1.46 Å.", "Formation energy, not settled: 5.34 eV with the Fermi level in mid-gap (0.08 eV at the valence-band top and −1.90 eV at the conduction-band bottom), under the conditions of growth that favour the defect most, with a chemical potential, counted from the element at 0 K, of −7.33 eV for Si, in equilibrium with O₂ gas at 1000 K and 1 bar, solid Sr₂AlNbO₆ from the Materials Project, solid SrAl₁₂O₁₉ from the Materials Project and solid Sr₂Al₂SiO₇ from the Materials Project. Under the conditions that favour it least, it costs 6.18 eV more. Where the energy is below zero, the defect would form until it had moved the Fermi level.", "At a charge of −2 the defect can capture a hole from the valence-band top, which frees 2.99 eV. Its luminescence isn't settled, since its levels aren't, so these numbers are only for information. The atoms then move, by 4.2 amu^½ Å in mass-weighted distance, and give 1.40 eV to phonons, so the emission peaks at 1.59 eV. Of that relaxation, 0.45 eV is the correction for the cell's size, mostly for the ions' polarisation beyond it. The motion and its forces are only those within the cell. By the forces that set off that motion, the phonons' mean energy is 51 meV, and so the Huang–Rhys factor is 28. That makes the band 0.63 eV wide at half its height in the cold, and 0.72 eV at 300 K. The two states' parabolas cross 0.45 eV up, which is the classical barrier to capture without light. Any error in HSE06's gap passes into these energies.", "At a charge of −2 and −4 at least one starting structure didn't settle, or rearranged the whole cell, and is left out. At a charge of −2 or above, the vacancy's holes can bond the anions around it in many ways. So further starting structures brought those anions together, or moved one towards the empty site. The most promising new structures, if any, were also relaxed in r²SCAN, and count where it finds them clearly lower. A still lower one isn't ruled out. That near the valence-band top, and at so high a charge, (+4/+3) may not lie in the gap at all, given the error of the correction for the cell's size.", "These further numbers aren't settled. A state at a charge of −4 isn't counted, since the whole cell rearranged. If it is counted, then by r²SCAN's own states, at +4, +3, +2, +1, 0, −1, −2, −3 and −4, (−3/−4) lies 1.56 eV below the conduction-band bottom."], "on_the_method": {"known_error": "This sort of defect wasn't checked systematically, but donors' levels deeper than 0.1 eV were 0.4 eV from measured ones on average, and anion vacancies' 0.6 eV; formation energies were 0.5 eV off for Schottky and Frenkel pairs, nearly all in halides, and a like calculation of neutral oxygen vacancies was 0.8 eV off."}}, "run_times": {"this_property": ["Our DFT code, r²SCAN single point (23 atoms, 36 k-points): 14 s on 4 vCPUs (AMD EPYC).", "Our DFT code, HSE06 single point with band energies (23 atoms, 36 k-points, bands at 5 k-points): 1.9 min on 16 vCPUs (AMD EPYC).", "Our DFT code, r²SCAN single point with band energies (23 atoms, 72 k-points, bands at 4 k-points): 18 s on 4 vCPUs (AMD EPYC).", "Our DFT code, r²SCAN DFPT Γ-point phonons, permittivity and Born charges with their ground state (23 atoms, 36 k-points, further k-points of its own for the field's response): 47 s on 16 vCPUs (AMD EPYC).", "pydefect, finite-size charge corrections, 66 runs: 1 to 4 s each on 4 vCPUs, summing to 2.8 min.", "Its runs, timed or not, include those on the perfect crystal, and any on an element, but not those behind its hull of competing phases."]}}